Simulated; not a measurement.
{"formula": "CsGeON", "space_group": "Pca2_1", "property": "spin–orbit splittings at the band edges", "method": {"name": "r²SCAN with spin–orbit coupling", "program": "dft", "known_error": "In our tests on 11 semiconductors with no atom heavier than tellurium, r²SCAN's split-off energies were typically 5% under the measured ones (in Carrier and Wei, arXiv:cond-mat/0403409), while its gaps are usually too narrow, and its spin splittings have had only one test against measurement (Sakano et al., arXiv:1205.3005)."}, "notes": ["The bands, and so the gap, were made self-consistent with spin–orbit coupling, with no atom moved.", "Coordinates of k are in the reciprocal axes of the conventional cell.", "The remaining notes are on the crystal's structure and ground state.", "The gap in r²SCAN is typically 20 to 30% too narrow, by our tests."], "structure": {"cell": {"a": 5.871, "b": 9.493, "c": 5.325}, "sites": [["Cs", "4a", 0.0292, 0.1525, 0], ["Ge", "4a", 0.0958, 0.5762, 0.0309], ["O", "4a", 0.0427, 0.7553, 0.9987], ["N", "4a", 0.1285, 0.5304, 0.3726]], "relaxed_in": "r²SCAN", "starting_structure": "a guess, made by putting other elements into another crystal's structure, and relaxing or resizing it with learned potentials"}, "values": {"r²SCAN_gap_without_the_coupling_eV": 3.28, "r²SCAN_gap_with_the_coupling_eV": 3.28, "valence_top_at": "near k = (0.1, 0.38, 0)", "conduction_bottom_at": "Γ", "valence_spin_splitting_meV": 2, "conduction_spin_splitting_meV": 0, "conduction_spin_splitting_coefficient_α_eV_Å": "under 0.05"}, "ground_state": {"method": "r²SCAN", "program": "dft", "energy_above_hull_meV_per_atom": 0, "magnetic_order": "none"}, "notes_on_the_results": {"notes": ["Without the coupling, neither edge is a threefold level that lies clear of the other bands, so no split-off energy is given.", "Spins at the valence edge: the band's two branches lie 2.3 meV apart. The edge lies 0.139 Å⁻¹ from the zone-boundary point k = (0, 0.5, 0), where time reversal makes them meet, and 18 meV higher than the band there. That is more than the splitting, so the edge has been moved by something else, and no linear coefficient describes it.", "Spins at the conduction edge: the band's two branches lie within 1 meV of each other. Near Γ they have no splitting that is linear in k, or one with a coefficient under 0.05 eV Å. The fit gives about 0.017, which is too small to be resolved here."]}, "run_times": {"this_property": ["r²SCAN+SOC single point with band energies (16 atoms, 36 k-points, with a search for the band edges over many further k-points): 1.9 min on 16 vCPUs (Intel Xeon)."]}}